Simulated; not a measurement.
{"formula": "Li2NiMn2TiO8", "space_group": "C2/m", "property": "altermagnetism and spin splitting", "method": {"name": "r²SCAN+U (U = 2.4 eV on Ni, 1.7 eV on Mn and 1.4 eV on Ti)", "program": "dft", "known_error": "Its classing of a given order agreed with a second analysis for all 137 antiferromagnets in our tests, so it is as sure as the calculated order and structure."}, "notes": ["The remaining notes are on the crystal's structure and ground state.", "In our tests on oxides, the gap in r²SCAN with a U missed measured ones by 0.5 eV on average, and was about as often too wide as too narrow.", "r²SCAN+U can choose the wrong magnetic order, or give one to a crystal that really has none."], "caution": "The crystal's structure or ground state is in some doubt; see the notes after the results.", "values": {"is_altermagnet": false, "largest_spin_moment_within_a_sphere_μB": 2.64}, "structure": {"cell": {"a": 10.097, "b": 5.753, "c": 5.873, "beta": 124.74}, "sites": [["Li", "4i", 0.3843, 0, 0.1415], ["Ni", "2a", 0, 0, 0], ["Mn", "4f", 0.25, 0.25, 0.5], ["Ti", "2c", 0, 0, 0.5], ["O", "4i", 0.2411, 0, 0.7135], ["O", "4i", 0.2457, 0, 0.2831], ["O", "8j", 0.0217, 0.2329, 0.2833]], "relaxed_in": "r²SCAN+U (U = 2.4 eV on Ni, 1.7 eV on Mn and 1.4 eV on Ti)", "starting_structure": "a calculated one from the Materials Project"}, "ground_state": {"method": "r²SCAN+U", "program": "dft", "energy_above_hull_meV_per_atom": 30, "magnetic_order": "antiferromagnetic"}, "notes_on_the_results": {"notes": ["In the calculated order, spins are parallel out to 2.88 Å, and opposed in all of the Mn–Ni pairs at 2.93 Å. The real crystal's pattern can be another.", "It isn't an altermagnet, since a translation takes one spin's atoms to the other's, which makes the two spins' bands the same at every k-point. None of the orders that were searched is one.", "The remaining notes are on the crystal's structure and ground state.", "In rougher runs, whose k-points may differ, another magnetic order lies only 0.8 meV per Ni or Mn atom above the one that is given, and has a gap in r²SCAN+U that is about 0.4 eV narrower."]}}